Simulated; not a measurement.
{"formula": "LaNiIrSn2", "space_group": "P4/nmm", "property": "plasma frequency and Fermi velocity", "method": {"name": "r²SCAN", "program": "The DFT code and BoltzTraP2 26.3.1", "known_error": "In our tests on 28 metals, its plasma frequencies missed the measured ones by 13% in the median and were mostly too high, most of all in the magnets Fe and FeSn, at 1.7 and 2.6 times the measured."}, "notes": ["BoltzTraP2 interpolated the bands from 654 irreducible k-points. The sums over the Fermi surface are at 300 K, without spin–orbit coupling. The plasma frequency is Drude's, unscreened. All electrons are taken to have one mean free path λ, which isn't calculated. Correlations that make electrons heavier are left out."], "structure": {"origin_choice": 2, "cell": {"a": 4.45, "c": 10.521}, "sites": [["La", "2c", 0.25, 0.25, 0.247], ["Ni", "2c", 0.25, 0.25, 0.6234], ["Ir", "2a", 0.75, 0.25, 0], ["Sn", "2b", 0.75, 0.25, 0.5], ["Sn", "2c", 0.25, 0.25, 0.8619]], "relaxed_in": "r²SCAN", "starting_structure": "a calculated one from the Open Quantum Materials Database"}, "values": {"plasma_frequency_eV": 3.7, "rms_fermi_velocity_1e5_m_per_s": 5.01, "resistivity_times_mean_free_path_1e-16_ohm_m2": 18.8, "lowest_plasma_frequency_eV": 2.85, "highest_plasma_frequency_eV": 4.06, "resistivity_times_mean_free_path_along_best_axis_1e-16_ohm_m2": 15.7, "resistivity_times_mean_free_path_along_worst_axis_1e-16_ohm_m2": 30.5}, "ground_state": {"method": "r²SCAN", "program": "dft", "energy_above_hull_meV_per_atom": 0, "magnetic_order": "none"}, "notes_on_the_results": {"notes": ["The plasma frequency is 4.06 eV in the ab plane and 2.85 along c, with a root mean square of 3.70. On their own k-mesh, these sums have 0.43 states per eV and atom at the Fermi level.", "The resistivity times λ is 15.7 × 10⁻¹⁶ Ω m² in the ab plane and 30.5 along c, with a harmonic mean of 18.8."]}, "run_times": {"this_property": ["r²SCAN single point with band energies (10 atoms, 256 k-points, bands at 50 k-points): 25 s on 4 vCPUs (AMD EPYC).", "r²SCAN single point with band energies, 6 runs (10 atoms, 256 k-points): from 11 s (bands at 105 k-points) to 28 s (bands at 320 k-points) on 16 vCPUs (AMD EPYC), summing to 2.1 min.", "BoltzTraP2, band interpolation and Boltzmann transport, 4 runs (10 atoms): from 4 s (6 bands, 50 irreducible k-points) to 7 s (6 bands, 654 irreducible k-points) on 4 vCPUs (Intel Xeon), summing to 19 s.", "Together these used 36 vCPU-minutes."]}}